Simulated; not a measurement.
{"formula": "Ti6Ni2N", "space_group": "C2/m", "property": "relaxed structure and formation energy", "method": {"name": "r²SCAN", "program": "dft", "known_error": "On alloys and other crystals with few anions or none in our tests, it missed measured formation enthalpies by 0.05 eV per atom and volumes by 1.5% on average. Its competing phases and elements may have used one too. Put on one zero, their energies agreed within 0.13 meV per atom in nine of ten, but about one magnetic run in fifty ended in another state."}, "notes": ["A learned potential took the relaxation's first steps, and DFT finished it. No distortion of lower symmetry was looked for, except any that an order of spins or orbitals brings, so the crystal may be unstable against one.", "The hull is built from a list of measured and predicted phases of these elements, in the same method. Most of those were relaxed by a learned potential and then loosely by DFT, which in a few left the potential's cell as it was.", "In our tests the cohesive energies of 22 transition metals missed by 0.4 eV per atom on average, and a compound carries its elements' errors in proportion.", "The states at the Fermi level are averaged over about 0.1 eV.", "A label such as Ti1 counts that element's sites, in the structure's order.", "The formation energy is relative to ω-Ti (lower in r²SCAN than its usual form), ferromagnetic fcc Ni and N₂ molecules.", "Our list of phases has no other structure of this formula, so none was compared."], "structure": {"cell": {"a": 10.168, "b": 3.006, "c": 8.252, "beta": 90.92}, "sites": [["Ti", "4i", 0.0634, 0, 0.2425], ["Ti", "4i", 0.3691, 0, 0.0564], ["Ti", "4i", 0.37, 0, 0.446], ["Ni", "4i", 0.2403, 0, 0.7437], ["N", "2a", 0, 0, 0]], "relaxed_in": "r²SCAN", "before_relaxation": {"source": "a calculated one from the Alexandria database", "space_group": "C2/m", "cell": {"a": 10.197, "b": 3.017, "c": 8.291, "beta": 90.41}, "sites": [["Ti", "4i", 0.0612, 0, 0.2425], ["Ti", "4i", 0.3686, 0, 0.0553], ["Ti", "4i", 0.3706, 0, 0.4487], ["Ni", "4i", 0.2412, 0, 0.7426], ["N", "2a", 0, 0, 0]]}}, "values": {"formation_energy_eV_per_atom": -0.663, "energy_above_hull_meV_per_atom": 33, "cohesive_energy_eV_per_atom": 5.35, "band_gap_eV": 0.0, "states_at_fermi_level_per_eV_per_atom": 0.8, "unenhanced_sommerfeld_coefficient_mJ_per_K2_per_mol_of_atoms": 1.88, "density_g_per_cm3": 5.51, "volume_Å3_per_atom": 14.01, "magnetic_order": "none", "dimensions_of_bonding": 3, "is_polar": false, "nearest_neighbours_Å": {"Ti–N": 2.07, "Ti–Ni": 2.43}, "neighbours": {"Ti1": "1 N at 2.09 Å, 3 Ni (2 at 2.50 and 1 at 3.09 Å) and 10 Ti at 2.90 to 3.04 Å", "Ti2": "2 N at 2.07 Å (93° apart), 3 Ni (2 at 2.51 and 1 at 2.88 Å) and 10 Ti at 2.83 to 3.21 Å", "Ti3": "3 Ni (2 at 2.43 and 1 at 2.81 Å, the nearest two 76° apart) and 10 Ti at 2.78 to 3.21 Å", "Ni": "9 Ti (6 at 2.43 to 2.51 and 3 at 2.81 to 3.09 Å) and 2 Ni at 3.01 Å", "N": "6 Ti (4 at 2.07 and 2 at 2.09 Å) [NTi₆ octahedron, angles 87 to 93°]"}, "lowest_mixture_of_other_formulas": [{"formula": "Ti4Ni2N", "space_group": "Fd-3m", "share_of_atoms": 0.778, "formation_energy_eV_per_atom": -0.895, "structure_is_by_analogy": true}, {"formula": "Ti", "share_of_atoms": 0.222}], "energy_above_that_mixture_meV_per_atom": 33}, "notes_on_the_results": {"notes": ["The relaxed crystal is itself among the listed phases, one from Alexandria.", "No lower state came from starting with parallel or opposed spins."]}, "run_times": {"relaxation_and_ground_state": ["The learned potential PET-OMat, first guess at the structure, which DFT may not use (9 atoms): 7 s on 4 vCPUs (Intel Xeon).", "r²SCAN single point, 4 runs (9 atoms): from 15 s (288 k-points, light settings) to 20 s (80 k-points, spin-polarised) on 4 vCPUs (AMD EPYC), summing to 65 s.", "r²SCAN single point, 9 runs: from 6 s (9 atoms, 288 k-points, spin-polarised, light settings) to 42 s (18 atoms, 162 k-points, spin-polarised, light settings) on 16 vCPUs (AMD EPYC), summing to 2.9 min.", "r²SCAN relaxation (9 atoms, 324 k-points, 7 steps): 18 s on 16 vCPUs (AMD EPYC).", "r²SCAN single point with band energies (9 atoms, 400 k-points, bands at 497 k-points): 18 s on 16 vCPUs (AMD EPYC).", "Together these used 61 vCPU-minutes."]}}